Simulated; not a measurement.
{"formula": "Y2AgAuS4", "space_group": "P-6m2", "property": "orbital make-up of the electronic states", "method": {"name": "r²SCAN+rVV10, with Löwdin's projections of the states", "program": "our DFT code", "known_error": "In our tests on 61 crystals, our DFT code and VASP agreed within 0.05 eV on a centre and 1 point on a share nine times in ten, but another choice of orbitals often changes a share by 10 to 60% of itself, and typically moves a centre by 0.1 eV, or by 0.3 for an early metal's d and 0.7 for a metal's p."}, "notes": ["Our DFT code projects the states on free atoms' orbitals, made orthogonal by Löwdin's method, and our own script averages over energy, so counts and shares are approximate.", "A shell's centre is the mean energy of the middle 80% of its filled states, over all its element's atoms, and its marks are the means around their 10% and 90% points. Its count includes its share of the bonds, so a formally empty shell has one too.", "Energies are from the valence-band top, and states are counted down to −12 eV, or −17 for Y 4d and S 3p. A shell may have gaps between its marks, so its centre is a mean and needn't be a level. Weight in a distant band can pull a mark far out, and the centre too.", "The shares of the highest filled and the lowest empty state are means over any states that are degenerate with them. Those within 0.3 eV can differ, since a flatter band nearby can outweigh that state.", "The rest of the states lies in shells that aren't named, such as most elements' outer s, or in no orbital, as between the atoms. Most metals' empty p shells aren't projected on, so their neighbours' counts and shares take in part of that weight.", "The d shell of Y is wide enough to take in part of the neighbours' states, so its weight in the filled states can be too high.", "These states are calculated without spin–orbit coupling, which would split Au 5d.", "The remaining notes are on the crystal's structure and ground state.", "r²SCAN+rVV10 puts Cu's and Ag's filled d levels too high, so such a compound's gap is typically 0.6 to 1.1 eV too narrow, and can close.", "With spin–orbit coupling a gap in r²SCAN+rVV10 is usually too narrow, so it needn't be nearer the real one than the gap without."], "values": {"filled_shells": {"Ag 4d": {"electrons_per_atom": 9.8, "centre_eV": -3.16, "lower_mark_eV": -4.4, "upper_mark_eV": -1.7}, "Y 4d": {"electrons_per_atom": 1.7, "centre_eV": null, "lower_mark_eV": null, "upper_mark_eV": -1.2}, "Au 5d": {"electrons_per_atom": 9.6, "centre_eV": -2.29, "lower_mark_eV": -4.2, "upper_mark_eV": -0.8}, "S 3p": {"electrons_per_atom": 4.8, "centre_eV": -2.36, "lower_mark_eV": -4.5, "upper_mark_eV": -0.8}}, "shares_within_0.3_eV_of_the_valence_band_top_percent": {"S 3p": 74, "Au 5d": 17, "Y 4d": 4, "Ag 4d": 3, "the rest": 2}, "shares_within_0.3_eV_of_the_conduction_band_bottom_percent": {"Y 4d": 62, "S 3p": 6, "the rest": 31}, "shares_of_the_highest_filled_state_percent": {"S 3p": 79, "Au 5d": 14, "Ag 4d": 4, "the rest": 1}, "shares_of_the_lowest_empty_state_percent": {"Y 4d": 66, "S 3p": 3, "the rest": 31}}, "structure": {"cell": {"a": 4.046, "c": 14.884}, "sites": [["Ag", "1a", 0, 0, 0], ["Y", "2h", "1/3", "2/3", 0.2523], ["Au", "1f", "2/3", "1/3", 0.5], ["S", "2g", 0, 0, 0.157], ["S", "2i", "2/3", "1/3", 0.3469]], "relaxed_in": "r²SCAN+rVV10", "starting_structure": "a calculated one from the Open Quantum Materials Database"}, "ground_state": {"method": "r²SCAN+rVV10", "program": "our DFT code", "energy_above_hull_meV_per_atom": 85, "magnetic_order": "none"}, "notes_on_the_results": {"notes": ["Part of Y 4d lies far down, among the s bands, which pull its lower mark down to −11.8 eV, and can pull its centre too, which comes out at −3.53 eV, so neither is given as a value."]}, "run_times": {"this_property": ["Our DFT code, r²SCAN+rVV10 single point with density of states (8 atoms, 147 k-points, 1,024-point k-mesh for the density of states): 17 s on 16 vCPUs (AMD EPYC)."]}}